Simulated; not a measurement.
{"formula": "Ni2Sc2O7", "space_group": "Fd-3m", "property": "point defect", "of": {"defect": "Zr on Sc's site"}, "method": {"name": "r²SCAN supercell at one k-point, searched from several starting structures in PBEsol, relaxed in VASP, given its energies by single points in our DFT code, corrected for its size, and set against HSE06's band edges", "program": "VASP 6.6.1 for the supercells' structures, with our DFT code for their energies, our DFT code for the band edges and the permittivity, and pydefect 0.10.1 for the correction", "known_error": "Twenty donors' levels were 0.15 eV from measured ones on average, but the seven deeper than 0.1 eV were 0.4 off and the worst 1.4; formation energies were 0.5 eV off for Schottky and Frenkel pairs, nearly all in halides, and a like calculation of neutral oxygen vacancies was 0.8 eV off. All those tests but the oxygen vacancies' had VASP's energies for the supercells, and not our DFT code's. The cells weren't relaxed again in our DFT code, which would usually change the energies only slightly."}, "notes": ["Charges from +1 to −1 were calculated, in a supercell of 88 atoms whose images lie 9.4 Å apart. There, at one mean-value k-point, away from Γ, VASP relaxed ten defect structures with PBEsol, and then, with r²SCAN, the best at each charge that the defect held. A relaxation stops, often at its first step in the second functional, once it is predicted to gain under 4 meV more in the first or 8 meV in the second, and that gain is counted. One that runs out of steps may have up to 50 meV left. The size correction (after Kumagai and Oba) uses a static permittivity of 22.", "Only the nearest neighbours are listed, so longer bonds may be left out. The host's Ni may turn high-spin beside a defect, which wasn't sought, so lower states may have been missed."], "caution": "Some of these results are doubtful; see the notes after them.", "structure": {"origin_choice": 2, "cell": {"a": 9.449}, "sites": [["Ni", "16c", 0, 0, 0], ["Sc", "16d", 0.5, 0.5, 0.5], ["O", "8b", 0.375, 0.375, 0.375], ["O", "48f", 0.335, 0.125, 0.125]], "relaxed_in": "r²SCAN", "starting_structure": "a guess, made by putting other elements into another crystal's structure, and relaxing or resizing it with learned potentials"}, "values": {"host_band_gap_eV": 2.0, "stable_charges": [1, 0], "further_charges_may_be_stable": true, "transition_levels": [{"charges": "+1/0", "above_valence_band_eV": 1.97, "below_conduction_band_eV": 0.03, "kind": "shallow donor"}], "formation_energy_with_fermi_level_at_valence_band_top_eV": {"+1": -1.3, "0": 0.67}, "formation_energy_with_fermi_level_in_mid_gap_eV": -0.3, "growth_for_these_energies": {"chemical_potentials_from_elements_at_0_K_eV": {"Zr": -10.54, "Sc": -9.13}, "in_equilibrium_with": ["solid Sc₂O₃ from the Materials Project", "solid Ni₃O₄ (structure by analogy)", "solid ZrO₂ from the Materials Project"]}}, "ground_state": {"method": "r²SCAN", "program": "our DFT code", "energy_above_hull_meV_per_atom": 0, "magnetic_order": "none"}, "notes_on_the_results": {"notes": ["Aligned by the mean electrostatic potential, HSE06's valence-band top lies 0.70 eV below r²SCAN's, and its conduction-band bottom 0.39 eV above r²SCAN's, whose gap is 0.91 eV with the supercell's settings. Unless it is said below, a deep level stays put while those edges move, so its depth changes by that edge's shift.", "The formation energies and levels are from single points in our DFT code with r²SCAN, at the same k-point, on the structures that VASP relaxed: the perfect cell's and the defect's at a charge of +1. The elements' energies are our DFT code's too, as the chemical potentials are. The structures, the spins, the orbitals that decide which states count and the band masses are VASP's. So are r²SCAN's own gap and band edges above.", "The level (+1/0) is shallow: no deeper state of its electron was found by a search that began in PBEsol, and a hydrogen-like model with a calculated band mass of 1.1 free-electron masses binds it by roughly 0.032 eV.", "At a charge of +1, it has 8 O at 2.05 to 2.26 Å, where Sc had 8 O at 2.05 to 2.29 Å.", "By these energies the crystal can't form from O₂ at 1000 K and 1 bar (−1.10 eV for O), so the growth that needs the least of that gas is taken, whether or not it is the best.", "Where Zr has a partly filled d or f shell, its levels are less sure, since r²SCAN misplaces such a shell. This method can miss carriers that trap themselves on low-spin Co in its oxides, so it may miss one on Ni here, and a shallow level may in truth be deep. At a charge of −1 the extra electrons spread widely from each of the search's usual starting structures that settled in PBEsol, whose conduction band lies too low. So four distorted starting structures were relaxed again at a k-point where that band lies 0.27 eV higher. None gave a settled structure with those electrons localised in the gap. A DX centre isn't ruled out.", "With the Fermi level less than 1.30 eV above the valence-band top its energy is below zero, so it would form until it had pushed the Fermi level back.", "The remaining notes are on the crystal's structure and ground state.", "At its size, the gap in r²SCAN is typically 20 to 40% too narrow, by our tests, and can be under half the real one."]}, "run_times": {"this_property": ["Our DFT code, r²SCAN single point (22 atoms, 4×4×4 k-mesh): 8 s on 4 vCPUs (Intel Xeon).", "Our DFT code, HSE06 single point (22 atoms, 4×4×4 k-mesh): 49 s on 16 vCPUs (Intel Xeon).", "Our DFT code, r²SCAN single point with band energies (22 atoms, 5×5×5 k-mesh, bands at 4 k-points): 10 s on 4 vCPUs (Intel Xeon).", "Our DFT code, r²SCAN DFPT Γ-point phonons, permittivity and Born charges with their ground state (22 atoms, 5×5×5 k-mesh, further k-points of its own for the field's response): 97 s on 16 vCPUs (Intel Xeon).", "pydefect, finite-size charge corrections, 9 runs: 2 s each on 4 vCPUs, summing to 18 s.", "Our DFT code, r²SCAN single point, 2 runs (88 atoms, 1 k-point): 15 s (charged cell) and 53 s on 4 vCPUs (Intel Xeon).", "Its runs, timed or not, include those on the perfect crystal, and any on an element, but not those behind its hull of competing phases."]}}